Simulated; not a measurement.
{"formula": "AgPdO(AsO4)", "space_group": "C2/c", "property": "plasma frequency and Fermi velocity", "method": {"name": "r²SCAN", "program": "The DFT code and BoltzTraP2 26.3.1", "known_error": "In our tests on 28 metals, its plasma frequencies missed the measured ones by 13% in the median and were mostly too high, most of all in the magnets Fe and FeSn, at 1.7 and 2.6 times the measured."}, "notes": ["BoltzTraP2 interpolated the bands from 826 irreducible k-points. The sums over the Fermi surface are at 300 K, without spin–orbit coupling. The plasma frequency is Drude's, unscreened. All electrons are taken to have one mean free path λ, which isn't calculated. Correlations that make electrons heavier are left out.", "The remaining notes are on the crystal's structure and ground state.", "r²SCAN puts Cu's and Ag's filled d levels too high, so such a compound's gap is typically 0.8 to 1.5 eV too narrow, and can close."], "caution": "Some of these results are doubtful; see the notes after them.", "structure": {"cell": {"a": 6.736, "b": 8.865, "c": 7.257, "beta": 114.92}, "sites": [["Ag", "4e", 0, 0.332, 0.25], ["Pd", "4a", 0, 0, 0], ["As", "4e", 0, 0.6883, 0.25], ["O", "4e", 0, 0.0897, 0.25], ["O", "8f", 0.1193, 0.2027, 0.6297], ["O", "8f", 0.1852, 0.43, 0.9244]], "relaxed_in": "r²SCAN", "starting_structure": "a calculated one from the Alexandria database"}, "values": {"plasma_frequency_eV": 0.34, "rms_fermi_velocity_1e5_m_per_s": 0.84, "resistivity_times_mean_free_path_1e-16_ohm_m2": 399, "lowest_plasma_frequency_eV": 0.25, "highest_plasma_frequency_eV": 0.42, "resistivity_times_mean_free_path_along_best_axis_1e-16_ohm_m2": 258, "resistivity_times_mean_free_path_along_worst_axis_1e-16_ohm_m2": 702}, "ground_state": {"method": "r²SCAN", "program": "dft", "energy_above_hull_meV_per_atom": 58, "magnetic_order": "none"}, "notes_on_the_results": {"notes": ["The plasma frequency is 0.42 eV at 5° from c, 0.33 along b and 0.25 at 5° from the normal to the bc plane, with a root mean square of 0.34. On their own k-mesh, these sums have 0.076 states per eV and atom at the Fermi level.", "The resistivity times λ is 258 × 10⁻¹⁶ Ω m² at 4° from c, 451 along b and 702 at 4° from the normal to the bc plane, with a harmonic mean of 399.", "In this method it has few carriers, whose number rests on a slight overlap of the bands, so these figures are only rough."]}, "run_times": {"this_property": ["r²SCAN single point with band energies, 5 runs (16 atoms, 294 k-points): from 17 s (bands at 114 k-points) to 31 s (bands at 826 k-points) on 16 vCPUs (AMD EPYC), summing to 1.9 min.", "BoltzTraP2, band interpolation and Boltzmann transport, 3 runs (16 atoms, 5 bands): from 3 s (114 irreducible k-points) to 6 s (826 irreducible k-points) on 4 vCPUs (AMD EPYC), summing to 12 s.", "Together these used 30 vCPU-minutes."]}}